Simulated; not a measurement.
{"formula": "SrFeBP2O8(OH)2", "space_group": "C2/c", "property": "magnetic ground state among collinear orders", "method": {"name": "r²SCAN+U (U = 2.5 eV on Fe)", "program": "dft", "known_error": "On oxides and halides with a U in our tests, it told rightly whether a magnet has a net moment or is an antiferromagnet in 158 of 184, missed measured ordered moments by 0.3 μB on average, and gave an order to 10 of 11 that really have none. Its competing phases and elements may have used one too. Put on one zero, their energies agreed within 0.13 meV per atom in nine of ten, but about one magnetic run in fifty ended in another state."}, "notes": ["The moments are spins alone, and a site's is that within a sphere whose radius is about 0.4 of its atom's shortest bond.", "A label such as O4 counts that element's sites, in the structure's order.", "In our tests on oxides, the gap in r²SCAN with a U missed measured ones by 0.5 eV on average, and was about as often too wide as too narrow."], "caution": "Some of these results are doubtful; see the notes after them.", "values": {"magnetic_order": "antiferromagnetic", "kind_of_order_is_decided_in_this_method": true, "net_moment_μB_per_formula_unit": 0.0, "site_moments_μB": {"Fe": [4.07, -4.07], "O4": [0.07, -0.07], "O5": [0.06, -0.06], "O1": [0.03, -0.03]}, "list_of_orders": [{"order": "the ground state's order (spins opposed in all of the Fe–Fe pairs at 5.17 Å, all at 6.26 Å and none at 6.67 Å)", "energy_meV_per_magnetic_atom": -16.5}, {"order": "spins opposed in none of the Fe–Fe pairs at 5.17 Å, all at 6.26 Å and all at 6.67 Å", "energy_meV_per_magnetic_atom": -16.3}, {"order": "spins opposed in half of the Fe–Fe pairs at 5.17 Å, half at 6.26 Å and none at 6.67 Å", "energy_meV_per_magnetic_atom": -8.3}, {"order": "spins opposed in half of the Fe–Fe pairs at 5.17 Å, half at 6.26 Å and all at 6.67 Å", "energy_meV_per_magnetic_atom": -8.3}, {"order": "parallel spins", "energy_meV_per_magnetic_atom": 0}]}, "structure": {"cell": {"a": 10.43, "b": 8.331, "c": 9.336, "beta": 117.18}, "sites": [["Sr", "4e", 0, 0.1505, 0.25], ["Fe", "4c", 0.25, 0.25, 0], ["H", "8f", 0.0208, 0.305, 0.5911], ["B", "4e", 0, 0.5363, 0.25], ["P", "8f", 0.2187, 0.0641, 0.6787], ["O", "8f", 0.0552, 0.3648, 0.8953], ["O", "8f", 0.1136, 0.4246, 0.2582], ["O", "8f", 0.1431, 0.1911, 0.5538], ["O", "8f", 0.1744, 0.1093, 0.1164], ["O", "8f", 0.1848, 0.083, 0.8221]], "relaxed_in": "r²SCAN+U (U = 2.5 eV on Fe)", "starting_structure": "a calculated one from the Materials Project"}, "ground_state": {"method": "r²SCAN+U", "program": "dft", "energy_above_hull_meV_per_atom": 0}, "notes_on_the_results": {"notes": ["By their coarse meshes of k-points, the list's energies can be several meV off.", "The crystal's relaxation began in space group P-1 with 34 atoms in the primitive cell, and ended within 0.03 Å of the higher symmetry of space group C2/c.", "Spins are opposed in all of the Fe–Fe pairs at 5.17 Å and in all at 6.26 Å. The spins form alternating (001) layers, 4.2 Å apart.", "This is the lowest state found from eight collinear starts. The list's distances and energies, per Fe, are from rougher runs with fewer k-points, on the structure relaxed from parallel spins. With the two compared states relaxed and with the full k-points, this state lies 16.5 meV per Fe below parallel spins. The list leaves out further states, from −8.3 up."]}}